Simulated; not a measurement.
{"formula": "YZrFe10", "space_group": "Pmmm", "property": "magnetic ground state among collinear orders", "method": {"name": "r²SCAN", "program": "dft", "known_error": "On metals of V to Ni other than oxides and halides in our tests, it told rightly whether a magnet has a net moment or is an antiferromagnet in 82 of 96, made strong magnets' net moments 14% too large on average, and gave moments to 13 of 22 that have no magnetic order. Its competing phases and elements may have used any of our builds. Put on one zero, their energies agreed within 0.13 meV per atom in nine of ten, but about one magnetic run in fifty ended in another state."}, "notes": ["The moments are spins alone, and a site's is that within a sphere whose radius is about 0.4 of its atom's shortest bond.", "A label such as Fe1 counts that element's sites, in the structure's order.", "Moments that are too large can reverse the polarisation's sign, as they do in iron.", "r²SCAN puts the magnetic metals Cr, Fe and Co too low in energy beside many of their compounds, so one that has been made can seem unstable, most of all where that element is among its competing phases.", "In our tests r²SCAN made most magnetic metals' net moments too large, a few by over half. A weak moment can be several times too large, and even a large one may not be real."], "caution": "Some of these results are doubtful; see the notes after them.", "structure": {"cell": {"a": 3.971, "b": 4.994, "c": 8.711}, "sites": [["Y", "1a", 0, 0, 0], ["Zr", "1g", 0, 0.5, 0.5], ["Fe", "1d", 0.5, 0, 0.5], ["Fe", "1f", 0.5, 0.5, 0], ["Fe", "2q", 0, 0, 0.3382], ["Fe", "2r", 0, 0.5, 0.1756], ["Fe", "4v", 0.5, 0.2522, 0.2557]], "relaxed_in": "r²SCAN", "starting_structure": "a calculated one, made by putting other elements into a structure from the Materials Project or the Crystallography Open Database and relaxing it with the learned potential PET-OMat"}, "values": {"magnetic_order": "ferrimagnetic", "kind_of_order_is_decided_in_this_method": true, "net_moment_μB_per_formula_unit": 23.44, "magnetisation_T": 1.58, "site_moments_μB": {"Y": -0.36, "Zr": -0.66, "Fe1": 2.65, "Fe2": 2.86, "Fe3": 2.63, "Fe4": 2.66, "Fe5": 2.69}, "spin_polarisation_at_fermi_level_percent": -45, "list_of_orders": [{"order": "parallel spins on Fe1, Fe2, Fe3, Fe4 and Fe5 with Zr opposed", "energy_meV_per_magnetic_atom": 0}, {"order": "spins opposed in none of the Fe1–Fe3 pairs at 2.43 Å, none of the Fe3–Fe5 pairs at 2.46 Å, all of the Fe2–Fe4 pairs at 2.51 Å and none of the Fe3–Fe3 pairs at 2.82 Å", "energy_meV_per_magnetic_atom": 99}, {"order": "spins opposed in all of the Fe1–Fe3 pairs at 2.43 Å, none of the Fe3–Fe5 pairs at 2.46 Å, none of the Fe2–Fe4 pairs at 2.51 Å and none of the Fe3–Fe3 pairs at 2.82 Å", "energy_meV_per_magnetic_atom": 117}]}, "ground_state": {"method": "r²SCAN", "program": "dft", "energy_above_hull_meV_per_atom": 59}, "notes_on_the_results": {"notes": ["By their coarse meshes of k-points, the list's energies can be several meV off.", "The polarisation is averaged over about 0.1 eV, and is negative since it favours the minority spin.", "This is the lowest state found from 35 collinear starts. The list's distances and energies, per Fe, are from rougher runs with fewer k-points, on the structure relaxed from parallel spins. With the two compared states relaxed and with the full k-points, the best other state whose large spins aren't parallel lies 98 meV per Fe higher. The list leaves out further states, from +189 up."]}}